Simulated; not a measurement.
{"formula": "Tl4BiSc3Te8", "space_group": "R-3m", "property": "Bader charges", "method": {"name": "r²SCAN+rVV10, with Bader's analysis of the density", "program": "our DFT code", "known_error": "In our tests on over 100 crystals, our DFT code's and VASP's mean charges of an element differed by 0.01 e in the median, and by about 0.3 e at most, in perchlorates, where our DFT code's match a calculation with all the electrons."}, "notes": ["Sites are numbered by element in the order of the structure's list, and are given only where an element's atoms differ by 0.05 e or more.", "A Bader charge is not an oxidation state: in a salt it's usually smaller, and in an alloy it also counts how the atoms share the space.", "Our own script averages the atoms' charges, and gives any maximum of the density on a bond between two like atoms of a non-metal or metalloid to those atoms.", "The values leave out spin–orbit coupling.", "The remaining notes are on the crystal's structure and ground state.", "Without spin–orbit coupling, the gap in r²SCAN+rVV10 of a compound of Pb, Bi or Po can be far wider than the real one, as it is in PbTe and Bi₂Te₃.", "With spin–orbit coupling a gap in r²SCAN+rVV10 is usually too narrow, so it needn't be nearer the real one than the gap without."], "values": {"mean_charges_e": {"Tl": 0.48, "Bi": 0.85, "Sc": 1.7, "Te": -0.98}, "charges_of_unlike_sites_e": {"Te1": -1.1, "Te2": -0.94}, "mean_basin_volumes_Å3": {"Tl": 31.4, "Bi": 25.4, "Sc": 12.2, "Te": 40.8}}, "structure": {"cell": {"a": 8.619, "c": 23.99}, "sites": [["Tl", "3a", 0, 0, 0], ["Tl", "9e", 0.5, 0, 0], ["Bi", "3b", 0, 0, 0.5], ["Sc", "9d", 0.5, 0, 0.5], ["Te", "6c", 0, 0, 0.2346], ["Te", "18h", 0.1595, 0.8405, 0.0968]], "relaxed_in": "r²SCAN+rVV10", "starting_structure": "a calculated one from the Alexandria database"}, "ground_state": {"method": "r²SCAN+rVV10", "program": "our DFT code", "energy_above_hull_meV_per_atom": 8, "magnetic_order": "none"}, "notes_on_the_results": {"notes": ["The remaining notes are on the crystal's structure and ground state.", "Spin–orbit coupling takes the ground state's density of states at the Fermi level from 0.00 to 0.03 per eV per atom."]}, "run_times": {"this_property": ["Our DFT code, r²SCAN+rVV10 single point with Bader charges (16 atoms, 108 k-points): 31 s on 16 vCPUs (Intel Xeon)."]}}